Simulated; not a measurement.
{"formula": "Cs3KMn2Cl8", "space_group": "P-3m1", "property": "magnetic ground state among collinear orders", "method": {"name": "r²SCAN+U+rVV10 (U = 1.7 eV on Mn)", "program": "dft", "known_error": "On oxides and halides with a U in our tests, it told rightly whether a magnet has a net moment or is an antiferromagnet in 158 of 184, missed measured ordered moments by 0.3 μB on average, and gave an order to 10 of 11 that really have none. Its competing phases and elements may have used any of our builds. Put on one zero, their energies agreed within 0.13 meV per atom in nine of ten, but about one magnetic run in fifty ended in another state."}, "notes": ["The moments are spins alone, and a site's is that within a sphere whose radius is about 0.4 of its atom's shortest bond.", "A label such as Cl1 counts that element's sites, in the structure's order.", "In our tests on five chlorides and bromides, the gap in r²SCAN with a U was up to 1.5 eV too narrow."], "caution": "Some of these results are doubtful; see the notes after them.", "values": {"magnetic_order": "antiferromagnetic", "kind_of_order_is_decided_in_this_method": false, "net_moment_μB_per_formula_unit": 0.0, "site_moments_μB": {"Mn": [4.28, -4.28], "Cl1": [0.03, -0.03], "Cl2": [0.04, -0.04]}, "list_of_orders": [{"order": "spins opposed in 2/3 of the Mn–Mn pairs at 5.69 Å and 2/3 at 7.41 Å", "energy_meV_per_magnetic_atom": -0.5}, {"order": "spins opposed in 2/3 of the Mn–Mn pairs at 5.69 Å and 1/3 at 7.41 Å", "energy_meV_per_magnetic_atom": -0.5}, {"order": "spins opposed in 1/3 of the Mn–Mn pairs at 5.69 Å and 2/3 at 7.41 Å", "energy_meV_per_magnetic_atom": -0.4}, {"order": "spins opposed in 1/3 of the Mn–Mn pairs at 5.69 Å and 1/3 at 7.41 Å", "energy_meV_per_magnetic_atom": -0.4}, {"order": "the ground state's order (spins opposed in all of the Mn–Mn pairs at 5.69 Å and all at 7.41 Å)", "energy_meV_per_magnetic_atom": -0.4}, {"order": "parallel spins", "energy_meV_per_magnetic_atom": 0}]}, "structure": {"cell": {"a": 7.47, "c": 9.747}, "sites": [["Cs", "1a", 0, 0, 0], ["Cs", "2d", "1/3", "2/3", 0.3821], ["K", "1b", 0, 0, 0.5], ["Mn", "2d", "1/3", "2/3", 0.8093], ["Cl", "2d", "1/3", "2/3", 0.0458], ["Cl", "6i", 0.1698, 0.8302, 0.6998]], "relaxed_in": "r²SCAN+U+rVV10 (U = 1.7 eV on Mn)", "starting_structure": "a calculated one from the Alexandria database"}, "ground_state": {"method": "r²SCAN+U+rVV10", "program": "dft", "energy_above_hull_meV_per_atom": 66}, "notes_on_the_results": {"notes": ["By their coarse meshes of k-points, the list's energies can be several meV off.", "The lowest orders that were compared lie within 1 meV per magnetic atom of each other, so in this method the crystal would order only below about 10 K, if at all, unless other pairs of spins couple more strongly.", "The magnetic order is undecided, since the lowest states are too close to rank with confidence. One of them has a net moment of 10.0 μB per formula unit, and the values are for another. Spins are opposed in all of the Mn–Mn pairs at 5.69 Å and in all at 7.41 Å. The spins form alternating (001) layers, 3.7 to 6.0 Å apart.", "This is the lowest state found from eight collinear starts. The list's distances and energies, per Mn, are from rougher runs with fewer k-points, on the structure relaxed from parallel spins. With the full k-points, and relaxed only where that promised a gain, this state lies 0.4 meV per Mn below parallel spins. Relaxing this order promised next to no gain, so its structure is the one to which the parallel start relaxed. The order that is lowest in the list has no final run to set against this one, so the pattern of the opposed spins is in doubt. The gap depends on the order: in r²SCAN+U+rVV10 and on the same k-points, another state, with a net moment of 10.0 μB per formula unit, has a gap that is 0.06 eV narrower. The list leaves out further states, from −0.2 up."]}}